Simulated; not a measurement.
{"formula": "Ba2Ga5Al3", "space_group": "Ibam", "property": "orbital make-up of the electronic states", "method": {"name": "r²SCAN, with Löwdin's projections of the states", "program": "our DFT code", "known_error": "In our tests on 61 crystals, our DFT code and VASP agreed within 0.05 eV on a centre and 1 point on a share nine times in ten, but another choice of orbitals often changes a share by 10 to 60% of itself, and typically moves a centre by 0.1 eV, or by 0.3 for an early metal's d and 0.7 for a metal's p."}, "notes": ["Our DFT code projects the states on free atoms' orbitals, made orthogonal by Löwdin's method, and our own script averages over energy, so counts and shares are approximate.", "A shell's centre is the mean energy of the middle 80% of its filled states, over all its element's atoms, and its marks are the means around their 10% and 90% points. Its count includes its share of the bonds, so a formally empty shell has one too.", "Energies are from the Fermi level, and states are counted down to −17 eV. A shell may have gaps between its marks, so its centre is a mean and needn't be a level. Weight in a distant band can pull a mark far out, and the centre too.", "Densities of states are of both spins, and are converged to about 5%, except beside narrow peaks and in dips. Those at the Fermi level are averaged over about 0.1 eV, so beside a steep edge they take in its tail.", "The rest of the states lies in shells that aren't named, such as most elements' outer s, or in no orbital, as between the atoms. Most metals' empty p shells aren't projected on, so their neighbours' counts and shares take in part of that weight.", "The empty d shell of Ba is projected on for the shares, and not for the counts.", "The d shell of Ba is wide enough to take in part of the neighbours' states, so its weight at the Fermi level can be too high.", "These states are calculated without spin–orbit coupling, which would split Ba 5p."], "structure": {"cell": {"a": 10.916, "b": 12.901, "c": 6.44}, "sites": [["Ba", "8j", 0.2427, 0.1262, 0], ["Ga", "4a", 0, 0, 0.25], ["Ga", "8g", 0, 0.2611, 0.25], ["Ga", "8j", 0.1354, 0.3794, 0], ["Al", "4b", 0.5, 0, 0.25], ["Al", "8j", 0.1227, 0.8715, 0]], "relaxed_in": "r²SCAN", "starting_structure": "a calculated one from the Alexandria database"}, "values": {"filled_shells": {"Ba 5p": {"electrons_per_atom": 5.9, "centre_eV": -13.65, "lower_mark_eV": -13.8, "upper_mark_eV": -12.2}, "Ga 4s": {"electrons_per_atom": 1.1, "centre_eV": -6.4, "lower_mark_eV": -9.2, "upper_mark_eV": -2.4}, "Ga 4p": {"electrons_per_atom": 2.4, "centre_eV": -3.02, "lower_mark_eV": -8.1, "upper_mark_eV": -0.8}, "Al 3p": {"electrons_per_atom": 2.2, "centre_eV": -3.28, "lower_mark_eV": -8.8, "upper_mark_eV": -0.8}}, "states_at_the_fermi_level_per_eV_per_atom": 0.23, "mean_states_per_eV_per_atom_in_ranges_from_the_fermi_level": {"−1.5 to 0 eV": 0.39, "−0.3 to 0 eV": 0.23, "0 to 0.3 eV": 0.25, "0 to 1.5 eV": 0.37}, "shares_at_the_fermi_level_percent": {"Ga 4p": 42, "Al 3p": 24, "Ba 5d": 16, "Ga 4s": 10, "the rest": 8}, "states_at_the_fermi_level_per_eV_per_atom_of_its_element": {"Ba 5d": 0.18, "Ga 4s": 0.049, "Ga 4p": 0.19, "Al 3p": 0.19}}, "ground_state": {"method": "r²SCAN", "program": "our DFT code", "energy_above_hull_meV_per_atom": 16, "magnetic_order": "none"}, "notes_on_the_results": {"notes": ["Within 1.5 eV of the Fermi level the density of states, per eV and atom and averaged over about 0.1 eV, is highest (0.60) at +1.25 eV. Within 1.5 eV of the Fermi level it is lowest (0.21) at +0.70 eV."]}, "run_times": {"this_property": ["Our DFT code, r²SCAN single point with density of states, 2 runs (20 atoms, 7×7×7 k-mesh, 12×12×12 k-mesh for the density of states): 82 s to 4.2 min each on 16 vCPUs.", "Of these, the runs added for the analysis of the shells (methods run: r²SCAN) used 22 vCPU-minutes.", "Of these, the runs added for the analysis of the Fermi level (methods run: r²SCAN) used 66 vCPU-minutes.", "A calculation may also rest on runs that weren't added for it."]}}